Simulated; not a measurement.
{"material": "amorphous SiO₂/largely crystalline HfO₂ with an oxide layer of 75% Ag and 25% Be", "family": "dipole layers between amorphous silica and largely crystalline hafnia", "design": {"dopant": "Be", "codopant": "Ag", "share": 75}, "added_cations_1e14_per_cm2": {"Ag": 5.44, "Be": 1.81}, "method": "Learned potentials made this structure. NEP89 quenched the two films, and PET-MAD relaxed them, and then, with every mass set to 25 u, melted the middle of the stack at 5000 K, held it at 3200 K for 4.5 ps, cooled it to 1400 K in 9 ps and then to 100 K, and relaxed it. r²SCAN at 500 eV (PAW, Γ point, dipole correction) then relaxed it for up to 12 steps, towards 0.12 eV/Å. Atoms tagged 0 stayed where the potentials put them, and those tagged 2 moved as one body. The undoped stacks' and crystalline oxides' values were calculated beforehand in the DFT code, with the same PAW files. A threshold shift is the vacuum step of a blank, which is the same stack with a layer of HfO₂, less this stack's.", "check_against_measurements": "This method missed its check: for six elements, differences between mean shifts were 0.32 V off, where 0.25 was allowed and predicting no change gives 0.44. That supports a large change's direction, and not its size. The other quantities are unchecked. No measured shift was compared for Ag. No measured shift was compared for Be.", "limits": "There is no silicon channel, gate metal or fixed charge, and the layer was put at the interface by hand. The potentials have no explicit long-range electrostatics. PET-MAD's energies favour large dipoles more than r²SCAN's do, so it probably exaggerates differences between layers. The slab's free faces can set its gap. The melt's height is fixed by an assumed volume for each oxide, which the added thickness mostly repeats.", "note": "This is one small glass. Its step scatters from glass to glass by 0.6 to 1.2 V, depending on the layer, so only the mean of many is a prediction. A state's shares are as the DFT code divides it among the atoms, and another division would give other shares.", "zero_of_the_shifts": "The blank only adds HfO₂ to HfO₂, which should shift nothing, yet its vacuum step lies 0.26 ± 0.05 V from that of the stack with no layer, for an unknown cause. So the zero of these shifts is unsure by about that much, and those from the blank were mostly more negative than the measured ones.", "threshold_shift_of_all_cells_V": {"mean": -0.872, "standard_error": 0.078, "cells": 122, "mean_from_the_stack_with_no_layer": -0.612}, "r2SCAN": {"vacuum_step_hafnia_less_silica_eV": -0.651, "slab_gap_eV": 2.713, "highest_filled_state_shares": {"O": 0.49, "Si": 0.01, "Hf": 0.02, "Ag": 0.48, "Be": 0.0}, "lowest_empty_state_shares": {"O": 0.43, "Si": 0.03, "Hf": 0.06, "Ag": 0.48, "Be": 0.0}, "threshold_shift_V": -0.933, "largest_force_left_eV_per_angstrom": 0.073, "dopants": {"Ag": {"effective_coordination_number": 3.36, "oxygen_bond_angstrom": 2.345, "share_of_its_oxygens_on_Si": 0.39, "share_of_its_oxygens_on_Hf": 0.72}, "Be": {"effective_coordination_number": 3.44, "oxygen_bond_angstrom": 1.59, "share_of_its_oxygens_on_Si": 0.29, "share_of_its_oxygens_on_Hf": 0.71}}, "Si_O_Si_bridges": 45, "oxygens_on_one_Si": 6, "O_O_bonds": 0}, "structure_from_the_learned_potentials": {"cell_angstrom": [10.5, 10.5, 28.0], "elements": "O O Si O O O O Si O O O Si O O O Si O Si Si O O O O O O O Si O Si Si O O O Si O O Si O Si O Si O O O O Si O O Si O Si O O O O Si O O Si O O Si Si O O Si Si O Si Si O O O Hf O Hf O Hf Hf Hf Hf Hf O O O O O Hf O O O O O O O Hf O Hf O Hf O Hf O O Hf O Hf O Hf O O O Hf O O O O Hf O O O O O Hf O Hf Hf O O O Hf O Hf O O O O Hf O Hf O O O O Ag O O O Ag Ag Ag O Ag Be O Be Ag", "tags": "0111011001111001111101001101100101010000011001100000110001111011000011011112221212222212111212112221222111221211112221221212112112111111222221211111111111111", "positions_angstrom": [[8.967, 6.445, 8.131], [2.32, 9.808, 17.147], [1.105, 3.462, 11.846], [5.08, 6.908, 9.568], [9.405, 0.626, 8.017], [10.156, 6.762, 12.298], [9.201, 5.046, 10.28], [9.169, 3.607, 6.262], [5.308, 5.463, 5.303], [6.034, 1.026, 13.336], [6.133, 8.472, 11.572], [6.425, 5.282, 13.108], [3.674, 7.788, 11.618], [7.286, 8.563, 7.895], [1.901, 3.538, 7.544], [1.358, 0.728, 11.22], [8.126, 10.129, 10.4], [2.01, 4.346, 8.944], [9.447, 10.281, 9.397], [2.854, 9.318, 9.572], [4.008, 9.13, 7.384], [3.592, 4.758, 9.165], [6.119, 5.39, 7.736], [0.86, 5.498, 8.804], [4.396, 10.334, 11.388], [8.466, 8.836, 12.752], [3.455, 10.267, 8.379], [6.486, 1.421, 16.786], [3.194, 9.28, 11.156], [6.698, 5.622, 6.184], [3.082, 10.198, 5.222], [0.113, 0.433, 10.278], [2.336, 0.606, 7.555], [7.721, 8.815, 11.341], [7.866, 4.524, 5.837], [0.984, 1.89, 12.272], [9.377, 0.523, 6.39], [7.292, 7.122, 5.828], [1.704, 3.716, 5.941], [3.676, 7.601, 5.088], [1.979, 0.696, 5.96], [1.866, 9.83, 11.93], [6.218, 3.673, 13.121], [3.804, 6.419, 7.268], [4.608, 0.813, 8.902], [2.846, 3.811, 14.072], [4.919, 2.369, 11.294], [8.884, 2.026, 5.938], [8.414, 7.812, 8.805], [9.402, 3.874, 7.847], [4.685, 5.792, 8.459], [0.396, 0.261, 5.813], [1.403, 3.589, 10.255], [1.497, 3.296, 14.766], [2.661, 4.949, 5.378], [9.754, 5.168, 8.752], [0.123, 4.007, 5.58], [8.0, 5.55, 12.733], [5.276, 2.361, 12.915], [2.373, 4.231, 12.533], [8.002, 7.535, 10.336], [7.172, 8.71, 6.261], [9.376, 5.414, 11.857], [2.614, 1.348, 10.384], [8.358, 9.813, 5.892], [4.127, 9.036, 5.767], [3.829, 6.07, 5.685], [2.122, 2.226, 5.384], [5.191, 7.228, 11.144], [4.237, 1.176, 10.476], [5.762, 9.239, 5.595], [9.738, 8.77, 8.897], [6.005, 4.217, 17.138], [7.665, 3.011, 17.308], [9.629, 2.632, 17.864], [3.982, 9.416, 21.377], [0.48, 5.535, 22.857], [2.229, 1.58, 22.48], [0.491, 8.785, 17.328], [7.478, 4.172, 21.387], [5.666, 5.316, 18.717], [2.23, 6.832, 22.485], [9.22, 5.582, 20.906], [7.482, 7.98, 22.912], [9.218, 0.332, 20.894], [0.48, 7.978, 22.908], [4.158, 6.636, 18.356], [0.48, 4.169, 21.382], [4.013, 7.505, 15.62], [3.89, 4.328, 19.26], [0.365, 4.633, 19.32], [5.733, 8.302, 21.096], [7.51, 4.351, 19.26], [2.229, 5.581, 20.902], [10.332, 5.992, 14.933], [7.699, 8.51, 17.503], [7.477, 2.727, 22.91], [7.479, 9.418, 21.377], [9.226, 3.056, 21.094], [8.975, 5.751, 18.774], [9.229, 8.302, 21.093], [0.479, 9.417, 21.379], [7.474, 0.285, 22.852], [8.938, 4.879, 17.045], [3.855, 8.36, 17.407], [0.532, 9.75, 19.193], [9.226, 1.581, 22.48], [5.728, 3.055, 21.096], [2.492, 0.514, 18.824], [5.731, 5.584, 20.904], [7.938, 8.124, 15.517], [1.779, 7.241, 17.801], [10.466, 4.198, 15.781], [9.273, 10.1, 17.286], [3.981, 0.282, 22.85], [2.231, 3.052, 21.091], [0.48, 2.725, 22.903], [9.489, 0.856, 18.877], [5.727, 0.332, 20.892], [3.98, 7.977, 22.908], [4.124, 1.508, 18.368], [2.23, 8.302, 21.093], [7.574, 1.699, 18.965], [5.731, 6.831, 22.49], [5.725, 9.267, 17.264], [2.285, 5.454, 18.686], [5.728, 1.578, 22.48], [7.123, 6.79, 18.414], [1.439, 4.19, 17.285], [0.472, 0.284, 22.85], [5.917, 0.509, 18.548], [9.047, 2.8, 15.437], [9.384, 7.688, 14.212], [3.951, 9.524, 19.254], [0.155, 8.838, 15.235], [3.538, 5.067, 14.777], [7.477, 5.535, 22.868], [9.229, 6.832, 22.489], [3.977, 2.724, 22.91], [3.98, 4.169, 21.384], [2.227, 0.33, 20.897], [7.483, 9.632, 19.22], [3.98, 5.534, 22.859], [6.009, 6.034, 14.431], [7.772, 1.826, 14.176], [0.98, 1.825, 18.943], [5.503, 5.846, 11.875], [9.53, 7.54, 18.008], [10.033, 0.637, 15.209], [4.383, 2.694, 16.366], [1.815, 6.654, 12.238], [10.226, 4.112, 12.375], [6.522, 9.813, 14.744], [4.603, 6.207, 14.985], [3.93, 2.586, 13.847], [0.517, 3.236, 18.37], [1.899, 6.906, 15.12]]}, "structure_after_r2SCAN": {"cell_angstrom": [10.5, 10.5, 28.0], "elements": "O O Si O O O O Si O O O Si O O O Si O Si Si O O O O O O O Si O Si Si O O O Si O O Si O Si O Si O O O O Si O O Si O Si O O O O Si O O Si O O Si Si O O Si Si O Si Si O O O Hf O Hf O Hf Hf Hf Hf Hf O O O O O Hf O O O O O O O Hf O Hf O Hf O Hf O O Hf O Hf O Hf O O O Hf O O O O Hf O O O O O Hf O Hf Hf O O O Hf O Hf O O O O Hf O Hf O O O O Ag O O O Ag Ag Ag O Ag Be O Be Ag", "tags": "0111011001111001111101001101100101010000011001100000110001111011000011011112221212222212111212112221222111221211112221221212112112111111222221211111111111111", "positions_angstrom": [[8.967, 6.445, 8.131], [2.816, 9.831, 16.953], [1.216, 3.423, 11.814], [5.097, 6.9, 9.576], [9.405, 0.626, 8.017], [10.374, 6.804, 12.114], [9.237, 5.004, 10.279], [9.169, 3.607, 6.262], [5.308, 5.463, 5.303], [6.454, 1.07, 13.048], [6.219, 8.539, 11.557], [6.655, 5.316, 13.057], [3.784, 7.82, 11.635], [7.286, 8.563, 7.895], [1.901, 3.538, 7.544], [1.413, 0.71, 11.214], [8.203, 10.146, 10.392], [2.01, 4.349, 8.936], [9.504, 10.267, 9.38], [2.898, 9.336, 9.601], [4.008, 9.13, 7.384], [3.589, 4.764, 9.158], [6.119, 5.39, 7.736], [0.86, 5.498, 8.804], [4.458, 10.37, 11.406], [8.643, 8.832, 12.703], [3.455, 10.267, 8.379], [6.976, 1.393, 16.579], [3.271, 9.298, 11.185], [6.698, 5.622, 6.184], [3.082, 10.198, 5.222], [0.23, 0.372, 10.211], [2.336, 0.606, 7.555], [7.813, 8.841, 11.344], [7.866, 4.524, 5.837], [0.951, 1.866, 12.239], [9.377, 0.523, 6.39], [7.292, 7.122, 5.828], [1.704, 3.716, 5.941], [3.676, 7.601, 5.088], [1.979, 0.696, 5.96], [1.935, 9.835, 11.953], [6.487, 3.709, 12.93], [3.804, 6.419, 7.268], [4.608, 0.813, 8.902], [3.149, 3.715, 13.922], [5.105, 2.39, 11.151], [8.884, 2.026, 5.938], [8.414, 7.812, 8.805], [9.402, 3.874, 7.847], [4.685, 5.792, 8.459], [0.396, 0.261, 5.813], [1.405, 3.555, 10.212], [1.825, 3.166, 14.635], [2.661, 4.949, 5.378], [9.754, 5.168, 8.752], [0.123, 4.007, 5.58], [8.219, 5.638, 12.713], [5.593, 2.367, 12.735], [2.586, 4.094, 12.398], [8.041, 7.541, 10.339], [7.172, 8.71, 6.261], [9.552, 5.452, 11.807], [2.685, 1.393, 10.454], [8.358, 9.813, 5.892], [4.127, 9.036, 5.767], [3.829, 6.07, 5.685], [2.122, 2.226, 5.384], [5.296, 7.276, 11.14], [4.306, 1.194, 10.47], [5.762, 9.239, 5.595], [9.751, 8.756, 8.862], [6.497, 4.186, 16.967], [8.158, 3.015, 17.099], [10.198, 2.637, 17.536], [4.51, 9.424, 21.182], [1.009, 5.543, 22.662], [2.757, 1.588, 22.285], [0.994, 8.8, 17.15], [8.006, 4.18, 21.192], [6.181, 5.311, 18.531], [2.758, 6.84, 22.29], [9.748, 5.591, 20.71], [8.01, 7.988, 22.716], [9.746, 0.34, 20.698], [1.008, 7.986, 22.712], [4.687, 6.613, 18.088], [1.008, 4.177, 21.187], [4.306, 7.488, 15.426], [4.408, 4.341, 19.07], [0.879, 4.617, 19.123], [6.261, 8.31, 20.901], [8.033, 4.344, 19.073], [2.757, 5.59, 20.706], [10.693, 5.962, 14.741], [8.199, 8.481, 17.365], [8.006, 2.735, 22.714], [8.008, 9.426, 21.182], [9.754, 3.064, 20.898], [9.493, 5.757, 18.61], [9.757, 8.31, 20.898], [1.007, 9.425, 21.183], [8.002, 0.293, 22.656], [9.389, 4.902, 16.882], [4.338, 8.367, 17.206], [1.048, 9.779, 18.997], [9.754, 1.59, 22.284], [6.256, 3.064, 20.9], [3.005, 0.526, 18.635], [6.259, 5.592, 20.708], [8.348, 8.086, 15.398], [2.289, 7.279, 17.679], [10.846, 4.172, 15.622], [9.783, 10.116, 17.12], [4.509, 0.29, 22.655], [2.76, 3.061, 20.895], [1.008, 2.734, 22.707], [10.039, 0.898, 18.676], [6.255, 0.341, 20.696], [4.508, 7.985, 22.712], [4.649, 1.512, 18.215], [2.758, 8.311, 20.898], [8.121, 1.693, 18.734], [6.26, 6.839, 22.294], [6.218, 9.259, 17.074], [2.805, 5.464, 18.483], [6.256, 1.586, 22.285], [7.644, 6.784, 18.28], [1.933, 4.249, 17.069], [1.0, 0.293, 22.654], [6.429, 0.493, 18.364], [9.326, 2.903, 15.218], [9.74, 7.696, 14.076], [4.456, 9.524, 19.054], [0.552, 8.821, 15.062], [3.828, 5.007, 14.57], [8.005, 5.544, 22.672], [9.757, 6.841, 22.294], [4.505, 2.733, 22.714], [4.508, 4.177, 21.189], [2.755, 0.338, 20.702], [7.97, 9.628, 19.042], [4.508, 5.543, 22.664], [6.293, 5.958, 14.444], [8.241, 1.969, 13.752], [1.505, 1.861, 18.753], [5.676, 5.925, 11.892], [10.045, 7.541, 17.835], [10.237, 0.597, 14.987], [4.879, 2.669, 16.169], [2.032, 6.482, 12.163], [10.409, 4.177, 12.38], [7.07, 10.089, 14.756], [4.858, 6.157, 14.866], [4.264, 2.518, 13.706], [1.056, 3.266, 18.138], [2.217, 6.905, 14.966]]}, "run_times": ["melt and quench of 2 cells with the learned potential PET-MAD, 64 runs (157 atoms): 2,013 to 5,368 s each on 4 vCPUs (AMD EPYC, Intel Xeon).", "r²SCAN relaxation, 124 runs (157 atoms): 107 to 749 s each on 16 vCPUs (AMD EPYC, Intel Xeon).", "HSE06 single point, 4 runs (157 atoms): 592 to 692 s each on 16 vCPUs (AMD EPYC)."]}